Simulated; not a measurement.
{"formula": "La2Zn5Ga3", "space_group": "Ibam", "property": "electric field gradients and quadrupole couplings", "method": {"name": "r²SCAN", "program": "dft", "known_error": "In our tests on 74 crystals, 83 quadrupole couplings of various elements lay typically 10% from the measured ones, and within 25% four times in five, though small ones can be far off."}, "notes": ["The gradients are for atoms at rest. Vzz is the tensor's principal value of largest size. A coupling is the size of eQVzz/h, for the isotope's tabulated quadrupole moment Q (Stone, IAEA, INDC(NDS)-0833, 2021). A site's number counts its element's sites in the structure's order."], "caution": "Some of these results are doubtful; see the notes after them.", "values": {"sites": {"La": {"Vzz_1e21_V_per_m2": 6.17, "asymmetry": 0.02, "isotope": "139La", "quadrupole_coupling_size_MHz": 30.7, "highest_NQR_line_MHz": 6.59}, "Zn1": {"Vzz_1e21_V_per_m2": -2.92, "asymmetry": 0.12, "isotope": "67Zn", "quadrupole_coupling_size_MHz": 8.6, "highest_NQR_line_MHz": 2.57}, "Zn2": {"Vzz_1e21_V_per_m2": -3.29, "asymmetry": 0.2, "isotope": "67Zn", "quadrupole_coupling_size_MHz": 9.71, "highest_NQR_line_MHz": 2.89}, "Zn3": {"Vzz_1e21_V_per_m2": -0.54, "asymmetry": 0.43, "isotope": "67Zn", "quadrupole_coupling_size_MHz": 1.58, "highest_NQR_line_MHz": 0.458}, "Ga1": {"Vzz_1e21_V_per_m2": -7.49, "asymmetry": 0.21, "Vzz_axis": "along a", "isotope": "69Ga", "quadrupole_coupling_size_MHz": 31.0, "highest_NQR_line_MHz": 15.6}, "Ga2": {"Vzz_1e21_V_per_m2": 1.65, "asymmetry": 0.47, "Vzz_axis": "towards a neighbouring Zn", "isotope": "69Ga", "quadrupole_coupling_size_MHz": 6.83, "highest_NQR_line_MHz": 3.54}}}, "structure": {"cell": {"a": 10.517, "b": 12.163, "c": 6.074}, "sites": [["La", "8j", 0.2474, 0.3759, 0], ["Zn", "4a", 0, 0, 0.25], ["Zn", "8g", 0, 0.2459, 0.25], ["Zn", "8j", 0.128, 0.6272, 0], ["Ga", "4b", 0.5, 0, 0.25], ["Ga", "8j", 0.1357, 0.1255, 0]], "relaxed_in": "r²SCAN", "starting_structure": "a calculated one from the Alexandria database"}, "ground_state": {"method": "r²SCAN", "program": "dft", "energy_above_hull_meV_per_atom": 0, "magnetic_order": "none"}, "notes_on_the_results": {"notes": ["By Löwdin's projections, Ga1's p orbital along the axis of Vzz holds 1.08 electrons, and the two across it 0.92 each on average; Ga2's p orbital along the axis of Vzz holds 1.04 electrons, and the two across it 1.04 each on average. These counts move charge from anions to cations, so they compare only between sites with like neighbours, and to about 0.03 electron. In our tests an imbalance of under 0.2 electron followed the gradient poorly.", "At La, Zn1, Zn2 and Zn3, a coarser mesh of k-points may change the gradient by up to a quarter, or by 0.04 × 10²¹ V/m² where it is small."]}, "run_times": {"this_property": ["r²SCAN single point with electric field gradients, 2 runs (20 atoms): 21 s (256 k-points) and 38 s (540 k-points) on 16 vCPUs (AMD EPYC).", "r²SCAN single point (20 atoms, 256 k-points): 34 s on 16 vCPUs (AMD EPYC).", "Together these used 25 vCPU-minutes."]}}